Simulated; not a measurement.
{"formula": "C5H6N10O", "space_group": "P-1", "property": "refractive index and optical absorption", "method": {"name": "r²SCAN+rVV10 by independent particles, moved to HSE06's gap, without excitons, local fields, phonons or spin–orbit coupling", "program": "dft", "known_error": "In our tests on three crystals of molecules or rare-gas atoms the refractive index was 6 to 9% too high, partly because their relaxed cells are denser than the measured ones."}, "notes": ["Local fields, which are strong in a molecule or a molecular ion, would lower the index most along its bonds, and can halve the birefringence, though they hardly changed a carbonate's.", "The onsets rest on HSE06's gap, which is too narrow in such crystals, and leave out excitons, which lower a real edge and so take back much of that error, or reverse it. In our two tests, that gap lay 0.3 and 0.4 eV above the measured edge of absorption.", "Coordinates of k are in the reciprocal axes of the conventional cell.", "The remaining notes are on the crystal's structure and ground state.", "In a crystal of molecules, the gap in r²SCAN+rVV10 was typically 35 to 45% narrower than by G₀W₀ in our tests."], "structure": {"cell": {"a": 6.743, "b": 8.048, "c": 8.45, "alpha": 109.57, "beta": 109.63, "gamma": 92.27}, "sites": [["C", "2i", 0.039, 0.4064, 0.2077], ["C", "2i", 0.0378, 0.8311, 0.3541], ["C", "2i", 0.067, 0.7665, 0.498], ["C", "2i", 0.1616, 0.1583, 0.7723], ["C", "2i", 0.2203, 0.6859, 0.7277], ["H", "2i", 0.2335, 0.4906, 0.1107], ["H", "2i", 0.3385, 0.3687, 0.2411], ["H", "2i", 0.369, 0.2875, 0.7166], ["H", "2i", 0.4772, 0.2411, 0.9059], ["H", "2i", 0.4563, 0.7095, 0.4804], ["H", "2i", 0.4898, 0.087, 0.3616], ["O", "2i", 0.1018, 0.9405, 0.1763], ["N", "2i", 0.0051, 0.666, 0.6794], ["N", "2i", 0.0951, 0.2857, 0.465], ["N", "2i", 0.1192, 0.0897, 0.8808], ["N", "2i", 0.1443, 0.573, 0.9002], ["N", "2i", 0.1948, 0.8921, 0.319], ["N", "2i", 0.2403, 0.4588, 0.2201], ["N", "2i", 0.2628, 0.7519, 0.6114], ["N", "2i", 0.3141, 0.6314, 0.8589], ["N", "2i", 0.3612, 0.2008, 0.7785], ["N", "2i", 0.4667, 0.7801, 0.6089]], "relaxed_in": "r²SCAN+rVV10", "starting_structure": "a measured one from the Crystallography Open Database"}, "values": {"refractive_index_at_long_wavelengths": 1.85, "electronic_permittivity": 3.44, "refractive_index_at_589_nm": 1.92, "refractive_index_at_589_nm_by_polarisation": {"at 42° from b": 1.54, "nearly perpendicular to the bc plane": 1.98, "at 24° from c": 2.18}, "birefringence_at_long_wavelengths": 0.56, "birefringence_at_589_nm": 0.64, "abbe_number": 15, "onset_of_direct_absorption_at_1_per_μm_eV": 3.26, "onset_above_band_gap_eV": 0.01, "onset_of_direct_absorption_at_10_per_μm_eV": 3.34, "direct_absorption_at_589_nm_per_μm": 0, "efficiency_of_an_ideal_solar_cell_0.5_μm_thick_by_direct_absorption_percent": 2.1}, "ground_state": {"method": "r²SCAN+rVV10", "program": "dft", "energy_above_hull_meV_per_atom": 375, "magnetic_order": "none"}, "notes_on_the_results": {"notes": ["Every transition is moved up by 0.86 eV, which makes the least direct gap 3.25 eV, as in HSE06. That is also its band gap, to within 0.02 eV.", "The transition across r²SCAN+rVV10's least direct gap, at the zone-boundary point k = (0.5, 0.5, −0.5), is forbidden or nearly so: its Kane energy 2|p|²/m is under 0.01 eV. The first transition at that point whose mean Kane energy is 1 eV or more lies 1.51 eV higher. But absorption is strong just above that gap, so the transition across the least direct gap doesn't describe the edge.", "The polarisations' onsets lie close together: their spread, from where one reaches 1 per μm to where all do, is 0.03 eV.", "Up to 10 eV, the mean ε₂, smoothed by 0.1 eV, has 7 peaks, of which the lowest in energy and the most prominent are 0.74 at 3.4 eV, 2.4 at 4.0 eV, 3.6 at 4.9 eV and 4.1 at 6.6 eV."]}, "run_times": {"this_property": ["HSE06 single point with band energies (44 atoms, 36 k-points, bands at 6 k-points): 23 s on 32 vCPUs (AMD EPYC).", "r²SCAN+rVV10 single point with independent-particle optics (44 atoms, 48 k-points, 183 bands, k·p interpolation between the k-points): 23 s on 16 vCPUs (AMD EPYC).", "r²SCAN+rVV10 single point with independent-particle optics (44 atoms, 48 k-points, 1 k-point for the optics, 57 empty bands): 26 s on 16 vCPUs (AMD EPYC).", "Together these used 25 vCPU-minutes."]}}